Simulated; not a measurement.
{"formula": "NaAlGe2O6", "space_group": "C2/c", "property": "band gap", "method": {"name": "HSE06, without phonons or spin–orbit coupling, but for the values that name the coupling", "program": "dft", "known_error": "In our tests on crystals other than halides to which it gave 4 to 6 eV, HSE06 missed 14 measured band gaps by 0.4 eV on average, nearly always too narrow, and 28 edges of absorption by as much, either way."}, "notes": ["HSE06's band edges were sought on its k-mesh, at points where the ground state's bands lie at or near their edges, and where its own levels pointed to a narrower gap. So a place that symmetry doesn't fix is usually taken from those bands, and is only rough.", "Coordinates of k are in the reciprocal axes of the conventional cell."], "structure": {"cell": {"a": 9.905, "b": 10.255, "c": 5.511, "beta": 111.97}, "sites": [["Na", "4e", 0, 0.107, 0.25], ["Al", "4e", 0, 0.7963, 0.25], ["Ge", "8f", 0.1879, 0.417, 0.1885], ["O", "8f", 0.0977, 0.2756, 0.0505], ["O", "8f", 0.1228, 0.0968, 0.6877], ["O", "8f", 0.142, 0.4542, 0.4606]], "relaxed_in": "r²SCAN", "starting_structure": "a calculated one from the Alexandria database"}, "values": {"band_gap_eV": 5.49, "gap_type": "indirect, but nearly direct", "valence_top_at": "near k = (1, 0, −0.33)", "conduction_bottom_at": "Γ", "least_direct_gap_eV": 5.52, "least_direct_gap_at": "Γ", "band_gap_with_spin_orbit_eV": 5.49}, "ground_state": {"method": "r²SCAN", "program": "dft", "energy_above_hull_meV_per_atom": 27, "band_gap_eV": 4.29, "magnetic_order": "none"}, "notes_on_the_results": {"notes": ["Spin–orbit coupling doesn't change the gap in r²SCAN on this structure, and so is taken not to change HSE06's.", "The remaining notes are on the crystal's structure and ground state.", "Another structure of this formula, one from our own calculations in space group C2/c too but with its atoms arranged differently, lies 27 meV per atom below the crystal."]}, "run_times": {"this_property": ["HSE06 single point with band energies (20 atoms, 24 k-points, bands at 4 k-points): 20 s on 16 vCPUs (Intel Xeon).", "r²SCAN+SOC single point with band energies (20 atoms, 36 k-points, with a search for the band edges over many further k-points): 15 s on 16 vCPUs (Intel Xeon).", "Together these used 9.3 vCPU-minutes.", "Of these, the runs added for a study of the band edges with spin–orbit coupling (methods run: r²SCAN+SOC) used 4.0 vCPU-minutes.", "A calculation may also rest on runs that weren't added for it."]}}